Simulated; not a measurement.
{"formula": "W2O3(PO4)2", "space_group": "Pnma", "property": "point defect", "of": {"defect": "F on O's site", "site": ["O", "4c", 0.4881, 0.25, 0.1097]}, "method": {"name": "HSE06 supercell at one k-point, with the atoms held where r²SCAN left them after a search in PBEsol, and corrected for its size", "program": "VASP 6.6.1, with our DFT code for the band gap and the permittivities, and pydefect 0.10.1 for the correction", "known_error": "Twenty donors' levels were 0.13 eV from measured ones on average, but the eight deeper than 0.1 eV were 0.3 off and the worst 1.2."}, "notes": ["VASP then ran HSE06 on three of the defect's structures and on the perfect cell, with the atoms held. Those are the states that were stable in r²SCAN or might become so, and the hybrid hasn't tested any other charge. The valence-band top is the perfect cell's highest level, moved by r²SCAN's step from its k-point to the true top, and the gap of 4.0 eV is HSE06's by our DFT code. These values leave out spin–orbit coupling, which hardly changes the ground state's gap.", "Only the nearest neighbours are listed, so longer bonds may be left out.", "In such a compound of W, HSE06's gap may be too wide as well as too narrow, and the levels' depths err with it.", "The remaining notes are on the crystal's structure and ground state.", "The gap in r²SCAN is typically 20 to 30% too narrow, by our tests."], "caution": "Some of these results are doubtful; see the notes after them.", "structure": {"cell": {"a": 15.841, "b": 6.256, "c": 8.019}, "sites": [["W", "4c", 0.0606, 0.25, 0.2356], ["W", "4c", 0.1975, 0.25, 0.597], ["P", "4c", 0.2449, 0.25, 0.003], ["P", "4c", 0.4153, 0.25, 0.5915], ["O", "4c", 0.1043, 0.25, 0.6985], ["O", "4c", 0.1525, 0.25, 0.0399], ["O", "4c", 0.157, 0.25, 0.376], ["O", "4c", 0.2617, 0.25, 0.8148], ["O", "4c", 0.3278, 0.25, 0.5176], ["O", "4c", 0.4813, 0.25, 0.453], ["O", "4c", 0.4881, 0.25, 0.1097], ["O", "8d", 0.0683, 0.5556, 0.206], ["O", "8d", 0.2095, 0.556, 0.5818]], "relaxed_in": "r²SCAN", "starting_structure": "a calculated one from the Materials Project"}, "values": {"host_band_gap_eV": 3.96, "stable_charges": [1, 0], "further_charges_may_be_stable": true, "transition_levels": [{"charges": "+1/0", "above_valence_band_eV": 3.24, "below_conduction_band_eV": 0.72}]}, "ground_state": {"method": "r²SCAN", "program": "our DFT code", "energy_above_hull_meV_per_atom": 0, "magnetic_order": "none"}, "notes_on_the_results": {"notes": ["Charges from +1 to −1 were calculated, in a supercell of 120 atoms whose images lie 10.2 Å apart. There, at one mean-value k-point, away from Γ, VASP relaxed eleven defect structures with PBEsol, and then, with r²SCAN, the best at each charge that the defect held. A relaxation stops, often at its first step in the second functional, once it is predicted to gain under 4 meV more in the first or 8 meV in the second, and that gain is counted. One that runs out of steps may have up to 50 meV left. The size correction (after Kumagai and Oba) uses a static permittivity of 11.0 to 12.2 by axis. Of three sites it is on the one that is lowest at a charge of +1, by 0.58 and 0.60 eV in PBEsol. Its other charges were started only there, and on another site its levels may differ. Of the nine sites that O has, only three were calculated.", "As the Fermi level rises through the gap, the defect's charge goes from +1 to 0. (+1/0) lies 3.24 eV above the valence-band top and 0.72 eV below the conduction-band bottom. No negative state was found to be stable in the gap (but no starting structure put a second electron into the first one's distortion).", "Counting from the valence-band top, the study from r²SCAN's energies, in the same gap, has (+1/0) at 3.06 eV. That study's energy at a charge of 0 isn't plain r²SCAN's, whose self-interaction tends to spread a carrier. The trapped electron's energy is taken from its orbital, as calculated in the same structure without that carrier.", "At a charge of +1, it has 1 W at 1.85 Å, where O had 1 W at 1.69 Å. At a charge of 0, with one unpaired electron and 77% of the atoms' spin on two W, it has 1 W at 1.84 Å, where O had 1 W at 1.69 Å.", "With self-interaction taken out, the study in r²SCAN traps an electron 0.90 eV from the conduction-band bottom, at a charge of 0. Methods can differ by half an eV or more on such a carrier, even on one structure.", "At a charge of −1 the extra electrons spread widely from each of the search's usual starting structures that settled in PBEsol, whose conduction band lies too low. A DX centre isn't ruled out."]}, "run_times": {"this_property": ["Our DFT code, r²SCAN single point (60 atoms, 12 k-points): 30 s on 4 vCPUs (AMD EPYC).", "Our DFT code, HSE06 single point with band energies (60 atoms, 8 k-points, bands at 2 k-points): 3.2 min on 32 vCPUs (AMD EPYC).", "Our DFT code, r²SCAN single point with band energies (60 atoms, 30 k-points, bands at 4 k-points): 20 s on 16 vCPUs (AMD EPYC).", "Our DFT code, r²SCAN DFPT Γ-point phonons, permittivity and Born charges with their ground state (60 atoms, 12 k-points, further k-points of its own for the field's response): 6.3 min on 16 vCPUs (AMD EPYC).", "pydefect, finite-size charge corrections, 15 runs: 2 to 7 s each on 4 vCPUs, summing to 48 s.", "Its runs, timed or not, include those on the perfect crystal, and the semilocal search for the defect's structures."]}}